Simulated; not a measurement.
{"formula": "Ac2FeCrO6", "space_group": "P4/mmm", "property": "relaxed structure and formation energy", "method": {"name": "r²SCAN+U (U = 2.5 eV on Fe and 1 eV on Cr)", "program": "dft", "known_error": "On oxides and halides with a U in our tests, it missed measured formation enthalpies by 0.03 eV per atom and volumes by 1% on average."}, "notes": ["A learned potential took the relaxation's first steps, and DFT finished it. No distortion of lower symmetry was looked for, except any that an order of spins or orbitals brings, so the crystal may be unstable against one.", "The values with spin–orbit coupling rest on a further run, with no atom moved and the spins started along c. All the others leave it out.", "The hull is built from a list of measured and predicted phases of these elements, in the same method. Most of those were relaxed by a learned potential and then loosely by DFT, which in a few left the potential's cell as it was.", "The energies of the metals with a U, and of O₂, F₂ and Cl₂, each have a shift that is fitted to measured formation enthalpies.", "A label such as O1 counts that element's sites, in the structure's order.", "The formation energy is relative to Fe's fitted energy, Cr's fitted energy, fcc Ac and O₂'s fitted energy.", "Actinium has no stable isotope, so this crystal is radioactive.", "Its gap is called direct or indirect in the zone of the magnetic cell, which is twice as large as the crystal's primitive cell and folds its bands.", "In our tests on oxides, the gap in r²SCAN with a U missed measured ones by 0.5 eV on average, and was about as often too wide as too narrow.", "r²SCAN+U can choose the wrong magnetic order, or give one to a crystal that really has none."], "caution": "Some of these results are doubtful; see the notes after them.", "values": {"formation_energy_eV_per_atom": -3.011, "energy_above_hull_meV_per_atom": 13, "band_gap_eV": 2.13, "gap_is_direct": false, "least_direct_gap_eV": 2.25, "density_g_per_cm3": 8.79, "volume_Å3_per_atom": 12.43, "magnetic_order": "antiferromagnetic", "kind_of_order_is_decided_in_this_method": true, "net_moment_μB_per_formula_unit": 0.0, "formation_energy_with_spin_orbit_eV_per_atom": -3.005, "band_gap_with_spin_orbit_eV": 2.12, "dimensions_of_bonding": 3, "is_polar": false, "nearest_neighbours_Å": {"Cr–O": 1.97, "Fe–O": 1.98, "Ac–O": 2.8}, "neighbours": {"Fe": "6 O (2 at 1.98 and 4 at 2.00 Å) [FeO₆ octahedron]", "Cr": "6 O (4 at 1.97 and 2 at 1.98 Å) [CrO₆ octahedron]", "Ac": "12 O at 2.80 Å [AcO₁₂ cuboctahedron]", "O1": "2 Fe at 1.98 Å (180° apart) and 4 Ac at 2.80 Å", "O2": "2 Cr at 1.98 Å (180° apart) and 4 Ac at 2.80 Å", "O3": "1 Cr at 1.97 Å, 1 Fe at 2.00 Å (Cr–O–Fe 180°) and 4 Ac at 2.80 Å"}, "shortest_distances_of_other_pairs_Å": {"Fe–Ac": 3.43, "Cr–Ac": 3.43, "Fe–Fe": 3.95, "Cr–Cr": 3.95, "Ac–Ac": 3.95, "Fe–Cr": 3.96}, "lowest_mixture_of_other_formulas": [{"formula": "AcCrO3", "space_group": "Pnma", "share_of_atoms": 0.5, "formation_energy_eV_per_atom": -3.197, "structure_is_by_analogy": true}, {"formula": "AcFeO3", "space_group": "Pnma", "share_of_atoms": 0.5, "formation_energy_eV_per_atom": -2.85, "structure_is_by_analogy": true}], "energy_above_that_mixture_meV_per_atom": 13}, "structure": {"cell": {"a": 5.606, "c": 3.955}, "sites": [["Fe", "1a", 0, 0, 0], ["Cr", "1c", 0.5, 0.5, 0], ["Ac", "2e", 0, 0.5, 0.5], ["O", "1b", 0, 0, 0.5], ["O", "1d", 0.5, 0.5, 0.5], ["O", "4j", 0.2518, 0.2518, 0]], "relaxed_in": "r²SCAN+U (U = 2.5 eV on Fe and 1 eV on Cr)", "before_relaxation": {"source": "a calculated one from the Alexandria database", "space_group": "P4/mmm", "cell": {"a": 5.655, "c": 3.999}, "sites": [["Fe", "1a", 0, 0, 0], ["Cr", "1c", 0.5, 0.5, 0], ["Ac", "2e", 0, 0.5, 0.5], ["O", "1b", 0, 0, 0.5], ["O", "1d", 0.5, 0.5, 0.5], ["O", "4j", 0.2504, 0.2504, 0]]}}, "notes_on_the_results": {"notes": ["Through its 6 O, Fe shares faces with 8 Ac, and corners with 2 Fe (Fe–O–Fe 180°) and 4 Cr. Through its 6 O, Cr shares faces with 8 Ac, and corners with 4 Fe and 2 Cr (Cr–O–Cr 180°). Through its 12 O, Ac shares faces with 4 Fe, 4 Cr and 6 Ac, and corners with 12 Ac.", "Another structure of this formula, one built by analogy with a form of Y₂FeCrO₆, in space group C2/m, lies 2 meV per atom below the crystal, which counts as a tie, and has nearly the same volume.", "In its magnetic order, a distortion shifts atoms by up to 0.01 Å, which is averaged out in the structure that is given.", "Occupations of the d shells' natural orbitals, out of 1 for each spin, with U = 1 eV on Cr and 2.5 eV on Fe: Fe, majority 1.00 × 3, 0.99 × 2 and minority 0.28, 0.24, 0.11, 0.10 × 2; Cr, majority 0.98 × 3, 0.31, 0.30 and minority 0.25, 0.24, 0.11 × 2, 0.10."]}, "run_times": {"relaxation_and_ground_state": ["The learned potential PET-OMat, first guess at the structure, which DFT may not use (10 atoms): 13 s on 4 vCPUs (Intel Xeon).", "r²SCAN+U single point, 17 runs: from 11 s (10 atoms, 48 k-points, light settings) to 1.9 min (40 atoms, 16 k-points, spin-polarised, light settings) on 4 vCPUs (Intel Xeon), summing to 11 min.", "r²SCAN+U single point (20 atoms, 180 k-points, spin-polarised): 31 s on 16 vCPUs (AMD EPYC).", "r²SCAN+U relaxation (10 atoms, 72 k-points, spin-polarised, 5 steps): 77 s on 4 vCPUs (Intel Xeon).", "r²SCAN+U relaxation (20 atoms, 36 k-points, spin-polarised, 9 steps): 50 s on 16 vCPUs (AMD EPYC).", "r²SCAN+U single point with band energies, 3 runs (20 atoms, 180 k-points, spin-polarised): from 25 s (bands at 10 k-points) to 53 s (bands at 60 k-points) on 16 vCPUs (AMD EPYC), summing to 2.2 min.", "r²SCAN+U single point with band energies (20 atoms, 24 k-points, bands at 10 k-points, spin-polarised): 90 s on 4 vCPUs (Intel Xeon).", "r²SCAN+U+SOC single point with band energies (20 atoms, 24 k-points, bands at 10 k-points): 2.0 min on 16 vCPUs (Intel Xeon).", "Together these used 2.4 vCPU-hours."]}}